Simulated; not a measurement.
{"formula": "Pt8Te", "space_group": "I4/mmm", "property": "Bader charges", "method": {"name": "r²SCAN, with Bader's analysis of the density", "program": "our DFT code", "known_error": "In our tests on over 100 crystals, our DFT code's and VASP's mean charges of an element differed by 0.01 e in the median, and by about 0.3 e at most, in perchlorates, where our DFT code's match a calculation with all the electrons."}, "notes": ["Sites are numbered by element in the order of the structure's list, and are given only where an element's atoms differ by 0.05 e or more.", "A Bader charge is not an oxidation state: in a salt it's usually smaller, and in an alloy it also counts how the atoms share the space.", "Our own script averages the atoms' charges, and gives any maximum of the density on a bond between two like atoms of a non-metal or metalloid to those atoms.", "Electrons between the atoms, as in an electride, count as an atom's unless the density has a maximum there.", "The values leave out spin–orbit coupling."], "values": {"mean_charges_e": {"Pt": -0.11, "Te": 0.87}, "charges_of_unlike_sites_e": {"Pt1": -0.14, "Pt2": -0.07}, "mean_basin_volumes_Å3": {"Pt": 16.0, "Te": 15.8}}, "structure": {"cell": {"a": 8.505, "c": 3.976}, "sites": [["Pt", "8h", 0.3316, 0.3316, 0], ["Pt", "8i", 0.3349, 0, 0], ["Te", "2a", 0, 0, 0]], "relaxed_in": "r²SCAN", "starting_structure": "a calculated one from the Alexandria database"}, "ground_state": {"method": "r²SCAN", "program": "our DFT code", "energy_above_hull_meV_per_atom": 118, "magnetic_order": "none"}, "run_times": {"this_property": ["Our DFT code, r²SCAN single point with Bader charges (9 atoms, 648 k-points): 25 s on 4 vCPUs (AMD EPYC)."]}}